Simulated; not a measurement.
{"formula": "KAg2PSe4", "space_group": "I-42m", "property": "band gap", "method": {"name": "HSE06, without phonons or spin–orbit coupling, but for the values that name the coupling", "program": "dft", "known_error": "In our tests on 80 compounds of Cu or Ag, HSE06 missed the measured gap by 0.35 eV on average, and was usually too narrow."}, "notes": ["Coordinates of k are in the reciprocal axes of the conventional cell."], "structure": {"cell": {"a": 6.961, "c": 8.361}, "sites": [["K", "2a", 0, 0, 0], ["Ag", "4d", 0, 0.5, 0.25], ["P", "2b", 0, 0, 0.5], ["Se", "8i", 0.1875, 0.1875, 0.3531]], "relaxed_in": "r²SCAN+rVV10", "starting_structure": "a calculated one, made by putting other elements into a structure from the Materials Project or the Crystallography Open Database and relaxing it with the learned potential PET-OMat"}, "values": {"band_gap_eV": 1.23, "gap_type": "indirect", "valence_top_at": "zone-boundary point k = (0, 0, 1)", "conduction_bottom_at": "Γ", "least_direct_gap_eV": 1.61, "least_direct_gap_at": "zone-boundary point k = (0, 0, 1)", "band_gap_with_spin_orbit_eV": 1.22}, "ground_state": {"method": "r²SCAN+rVV10", "program": "dft", "energy_above_hull_meV_per_atom": 2, "band_gap_eV": 0.65, "magnetic_order": "none"}, "notes_on_the_results": {"notes": ["The gap with spin–orbit coupling is HSE06's, less the 0.01 eV that the coupling takes from the gap in r²SCAN on this structure."]}, "run_times": {"this_property": ["HSE06 single point with band energies (8 atoms, 5×5×5 k-mesh, bands at 3 k-points): 43 s on 16 vCPUs (Intel Xeon 6975P-C).", "r²SCAN single point, 2 runs (8 atoms): 8 s (75 k-points) and 8 s (192 k-points) on 4 vCPUs.", "r²SCAN single point with band energies, 2 runs (8 atoms, 5×5×5 k-mesh): 8 s (bands at 6 k-points) and 24 s (bands at 66 k-points) on 4 vCPUs (Intel Xeon 6975P-C).", "r²SCAN+SOC single point with band energies (8 atoms, 72 k-points, with a search for the band edges over many further k-points): 22 s on 16 vCPUs (AMD EPYC).", "Together these used 21 vCPU-minutes.", "Of these, the runs added for a study of the band edges with spin–orbit coupling (methods run: r²SCAN, r²SCAN+SOC) used 9.1 vCPU-minutes.", "A calculation may also rest on runs that weren't added for it."]}}